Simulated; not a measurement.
{"formula": "Rb2TlZrOF5", "space_group": "I4mm", "property": "electric field gradients and quadrupole couplings", "method": {"name": "r²SCAN", "program": "dft", "known_error": "In our tests on 74 crystals, 83 quadrupole couplings of various elements lay typically 10% from the measured ones, and within 25% four times in five, though small ones can be far off."}, "notes": ["The gradients are for atoms at rest. Vzz is the tensor's principal value of largest size. A coupling is the size of eQVzz/h, for the isotope's tabulated quadrupole moment Q (Stone, IAEA, INDC(NDS)-0833, 2021). A site's number counts its element's sites in the structure's order.", "Spin–orbit coupling is left out, which can move the gradients at and beside Tl. In our tests it moved some heavy elements' by next to nothing, and Bi's in Bi₂Se₃ by over half.", "We haven't compared a gradient at Tl with measurement, so the known error doesn't cover it.", "The remaining notes are on the crystal's structure and ground state.", "The gap of a halide in r²SCAN is typically 25 to 35% too narrow, by our tests.", "With spin–orbit coupling a gap in r²SCAN is usually too narrow, so it needn't be nearer the real one than the gap without."], "caution": "Some of these results are doubtful; see the notes after them.", "structure": {"cell": {"a": 6.629, "c": 9.349}, "sites": [["Rb", "4b", 0, 0.5, 0], ["Tl", "2a", 0, 0, 0.223], ["Zr", "2a", 0, 0, 0.7501], ["O", "2a", 0, 0, 0.952], ["F", "2a", 0, 0, 0.5197], ["F", "8c", 0.2175, 0.2175, 0.721]], "relaxed_in": "r²SCAN", "starting_structure": "a calculated one from the Alexandria database"}, "values": {"sites": {"Rb": {"Vzz_1e21_V_per_m2": 2.26, "asymmetry": 0.26, "Vzz_axis": "along c", "isotope": "87Rb", "quadrupole_coupling_size_MHz": 7.28, "highest_NQR_line_MHz": 3.68}, "Tl": {"Vzz_1e21_V_per_m2": -18.4, "asymmetry": 0.0}, "Zr": {"Vzz_1e21_V_per_m2": -11.6, "asymmetry": 0.0, "isotope": "91Zr", "quadrupole_coupling_size_MHz": 49.4, "highest_NQR_line_MHz": 14.8}, "O": {"Vzz_1e21_V_per_m2": -3.29, "asymmetry": 0.0, "isotope": "17O", "quadrupole_coupling_size_MHz": 2.04, "highest_NQR_line_MHz": 0.611}, "F1": {"Vzz_1e21_V_per_m2": 1.06, "asymmetry": 0.0}, "F2": {"Vzz_1e21_V_per_m2": 2.57, "asymmetry": 0.98}}}, "ground_state": {"method": "r²SCAN", "program": "dft", "energy_above_hull_meV_per_atom": 74, "magnetic_order": "none"}, "notes_on_the_results": {"notes": ["Where the asymmetry is near 1, Vzz's sign and axis say little."]}, "run_times": {"this_property": ["r²SCAN single point with electric field gradients (10 atoms, 192 k-points): 8 s on 4 vCPUs (AMD EPYC)."]}}